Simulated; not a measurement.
{"formula": "La5Bi4S", "space_group": "Immm", "property": "relaxed structure and formation energy", "method": {"name": "r²SCAN+rVV10", "program": "dft"}, "notes": ["A learned potential took the relaxation's first steps, and DFT finished it. No distortion of lower symmetry was looked for, except any that an order of spins or orbitals brings, so the crystal may be unstable against one.", "The values with spin–orbit coupling rest on a further run, with no atom moved. All the others leave it out.", "The hull is built from a list of measured and predicted phases of these elements, in the same method. Most of those were relaxed by a learned potential and then loosely by DFT, which in a few left the potential's cell as it was.", "Without spin–orbit coupling, which lowers free atoms of Tl, Pb, Bi and Po, the cohesive energy is too high.", "The states at the Fermi level are averaged over about 0.1 eV.", "A label such as La1 counts that element's sites, in the structure's order.", "The formation energy is relative to double hcp La, rhombohedral Bi and orthorhombic S₈.", "Our list of phases has no other structure of this formula, so none was compared."], "values": {"formation_energy_eV_per_atom": -1.487, "energy_above_hull_meV_per_atom": 50, "cohesive_energy_eV_per_atom": 4.93, "band_gap_eV": 0.0, "states_at_fermi_level_per_eV_per_atom": 0.31, "unenhanced_sommerfeld_coefficient_mJ_per_K2_per_mol_of_atoms": 0.73, "density_g_per_cm3": 7.6, "volume_Å3_per_atom": 34.13, "magnetic_order": "none", "formation_energy_with_spin_orbit_eV_per_atom": -1.478, "band_gap_with_spin_orbit_eV": 0.0, "states_at_fermi_level_with_spin_orbit_per_eV_per_atom": 0.33, "dimensions_of_bonding": 3, "is_polar": false, "nearest_neighbours_Å": {"La–S": 3.09, "La–Bi": 3.23}, "neighbours": {"La1": "4 Bi at 3.23 Å and 2 S at 3.26 Å", "La2": "6 Bi (2 at 3.26, 2 at 3.27 and 2 at 3.30 Å) [octahedron]", "La3": "2 S at 3.09 Å and 4 Bi (2 at 3.26 and 2 at 3.29 Å)", "Bi1": "6 La (2 at 3.23, 2 at 3.26 and 2 at 3.27 Å) [octahedron]", "Bi2": "6 La (2 at 3.26, 2 at 3.29 and 2 at 3.30 Å) [octahedron]", "S": "6 La (4 at 3.09 and 2 at 3.26 Å) [SLa₆ octahedron, angles 85 to 95°]"}, "lowest_mixture_of_other_formulas": [{"formula": "LaBi", "space_group": "Fm-3m", "share_of_atoms": 0.8, "formation_energy_eV_per_atom": -1.305, "structure_is_from": "the Materials Project"}, {"formula": "LaS", "space_group": "Fm-3m", "share_of_atoms": 0.2, "formation_energy_eV_per_atom": -2.466, "structure_is_from": "the Materials Project"}], "energy_above_that_mixture_meV_per_atom": 50}, "structure": {"cell": {"a": 4.57, "b": 6.517, "c": 22.92}, "sites": [["La", "2a", 0, 0, 0], ["La", "4i", 0, 0, 0.202], ["La", "4i", 0, 0, 0.4091], ["Bi", "4j", 0.5, 0, 0.0996], ["Bi", "4j", 0.5, 0, 0.3056], ["S", "2d", 0.5, 0, 0.5]], "relaxed_in": "r²SCAN+rVV10", "before_relaxation": {"source": "a guess, made by putting other elements into a known structure and scaling its cell", "space_group": "Immm", "cell": {"a": 4.591, "b": 6.516, "c": 22.967}, "sites": [["La", "2a", 0, 0, 0], ["La", "4i", 0, 0, 0.2015], ["La", "4i", 0, 0, 0.4059], ["Bi", "4j", 0.5, 0, 0.0996], ["Bi", "4j", 0.5, 0, 0.304], ["S", "2d", 0.5, 0, 0.5]]}}, "notes_on_the_results": {"notes": ["No lower state came from starting with parallel spins."], "on_the_method": {"known_error": "On compounds with a large volume per atom in our tests, it missed measured formation enthalpies by 0.06 eV per atom and volumes by 1.7% on average. Its competing phases and elements may have used any of our builds. Put on one zero, their energies agreed within 0.13 meV per atom in nine of ten, but about one magnetic run in fifty ended in another state."}}, "run_times": {"relaxation_and_ground_state": ["The learned potential PET-MAD, first guess at the structure, which DFT may not use (10 atoms): 17 s on 4 vCPUs (AMD EPYC).", "r²SCAN+rVV10 single point, 2 runs (10 atoms): 15 s (96 k-points, light settings) and 20 s (25 k-points, spin-polarised) on 4 vCPUs (AMD EPYC).", "r²SCAN+rVV10 single point, 3 runs (10 atoms): from 9 s (96 k-points, spin-polarised, light settings) to 11 s (336 k-points) on 16 vCPUs (AMD EPYC), summing to 29 s.", "r²SCAN+rVV10 relaxation (10 atoms, 120 k-points, 4 steps): 14 s on 16 vCPUs (AMD EPYC).", "r²SCAN+rVV10 single point with band energies (10 atoms, 200 k-points, bands at 117 k-points): 12 s on 16 vCPUs (AMD EPYC).", "r²SCAN+rVV10 single point with density of states (10 atoms, 64 k-points, 512-point k-mesh for the density of states): 12 s on 16 vCPUs (AMD EPYC).", "r²SCAN+rVV10+SOC single point with density of states (10 atoms, 64 k-points, 512-point k-mesh for the density of states): 44 s on 16 vCPUs (AMD EPYC).", "Together these used 33 vCPU-minutes."]}}